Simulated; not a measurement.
{"formula": "Rb2CoPdO4", "space_group": "Amm2", "property": "magnetic ordering temperature, exchange couplings and magnons", "method": {"name": "r²SCAN+U (U = 2.3 eV on Co) fit to collinear orders' energies, with a classical Monte Carlo", "program": "The DFT code and UppASD 6.0.2", "known_error": "On oxides and fluorides with a U it was mostly too low, and came within a quarter of the measured ordering temperature for 7 of 9 in our first test but only 1 of 11 in a second, where it gave 0.1 to 2 times the measured one, and it was far too high for a ferromagnetic iodide."}, "notes": ["These values belong to the calculated collinear order, which may well not be the real one, and another order would have others.", "The couplings are from the energies of collinear orders, with the relaxed crystal held. 18 runs were made, in cells of up to 32 atoms. The k-meshes have 16 to 45 points.", "The model leaves out anisotropy, which can hold a collinear order against a small gain.", "The Curie–Weiss temperature is much rougher than an ordering temperature, and can have the wrong sign where couplings compete.", "A coupling's neighbours are the number of such pairs that an atom of its first site has, on average.", "With the same couplings, quantum spins S would have mean-field and Curie–Weiss temperatures (S + 1)/S times as large as these classical ones.", "With a U the couplings and magnons may still be too strong. Classical spins order too low, which can hide that in the temperature.", "The remaining notes are on the crystal's structure and ground state.", "In our tests on oxides, the gap in r²SCAN with a U missed measured ones by 0.5 eV on average, and was about as often too wide as too narrow.", "r²SCAN+U can choose the wrong magnetic order, or give one to a crystal that really has none."], "caution": "Some of these results are doubtful; see the notes after them.", "values": {"neel_temperature_K": null, "mean_field_temperature_K": null, "curie_weiss_temperature_K": -30, "model_keeps_the_order": false, "magnon_bandwidth_meV": null, "mean_spins_with_what_they_induce_μB": {"Co": 3.0}, "chief_couplings": [{"pair": "Co–Co", "distance_Å": 5.69, "neighbours": 2, "spins": "opposed", "J_meV": -3.74}, {"pair": "Co–Co", "distance_Å": 6.43, "neighbours": 4, "spins": "half opposed", "J_meV": 0.21}, {"pair": "Co–Co", "distance_Å": 8.58, "neighbours": 8, "spins": "half opposed", "J_meV": -0.13}]}, "structure": {"cell": {"a": 5.689, "b": 4.839, "c": 11.908}, "sites": [["Rb", "2a", 0, 0, 0], ["Rb", "2b", 0.5, 0, 0.3842], ["Co", "2a", 0, 0, 0.6931], ["Pd", "2b", 0.5, 0, 0.6878], ["O", "4c", 0.2208, 0, 0.5861], ["O", "4c", 0.229, 0, 0.7949]], "relaxed_in": "r²SCAN+U (U = 2.3 eV on Co)", "starting_structure": "a calculated one from the Open Quantum Materials Database"}, "ground_state": {"method": "r²SCAN+U", "program": "dft", "energy_above_hull_meV_per_atom": 77, "magnetic_order": "antiferromagnetic"}, "notes_on_the_results": {"notes": ["They are fitted to E = −Σ J e·e over pairs of unit vectors, so a positive J favours parallel spins. There are 6 couplings, out to 9.4 Å, which take in those of longer bonds. Of the couplings, 3 are too small to tell from none, and taken as none. The fit misses the energies by 0.28 meV per spin, where those energies span 8.7 meV per spin. So large a misfit could hide weak couplings that matter, so the results are rough. One of the orders lies 0.97 meV per spin below the calculated order.", "All of one atom's couplings add up to: Co +7.48 meV. In such a sum each counts as positive where it favours this order. In the model, parallel spins lie 7.6 meV per spin above this order, with the structure held.", "Cooled in UppASD, the model ends in another collinear order, 0.96 meV per spin below this order. That gain is 20.3% of the cooled state's energy. In that state the Co–Co pairs at 6.43 Å that are opposed in this order have a mean cosine of +1.00, and the Co–Co pairs at 8.58 Å that are parallel in this order have a mean cosine of −1.00.", "In a classical Monte Carlo (UppASD) the cooled state orders at 20 K, against 36 K in mean field. Since that state isn't the collinear order that was calculated, neither of its temperatures is given as a value."]}, "run_times": {"this_property": ["r²SCAN+U single point, 10 runs (16 atoms, spin-polarised): from 41 s (45 k-points) to 89 s (36 k-points) on 4 vCPUs (Intel Xeon), summing to 11 min.", "r²SCAN+U single point, 8 runs (32 atoms, spin-polarised): from 17 s to 74 s (both of those: 18 k-points) on 16 vCPUs, summing to 5.7 min.", "UppASD, classical Heisenberg Monte Carlo temperature scan with the model's ground state (2 spins and 14 couplings per cell, supercells of some thousands of spins): 29 s on 16 vCPUs (AMD EPYC).", "Together these used 2.4 vCPU-hours."]}}